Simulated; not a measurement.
{"formula": "Al2GeSe", "space_group": "I-42d", "property": "large polarons", "method": {"name": "r²SCAN, by Fröhlich's model and Feynman's solution of it, from the band masses, the Born charges and the vibrations at Γ", "program": "dft", "known_error": "In our tests on six simple semiconductors and halides, the electrons' coupling lay within 20% of the value that follows from measurements in five (listed by Devreese, arXiv:cond-mat/0004497) and was half of it in CuCl (whose measured phonon we took from memory), and holes, edges of d or f bands and compounds of Pb, Bi or Po weren't tested."}, "notes": ["Spin–orbit coupling is left out. Where the edge is made of the p, d or f levels of Se, it can change a mass severalfold, and the other values change with the mass.", "Masses are in electron masses, at the polar phonons' energy from each band edge, and α is the Fröhlich coupling. The model leaves out short-range forces, which can trap a carrier whatever its α.", "Here k is in the reciprocal vectors of the cell that is given.", "The remaining notes are on the crystal's structure and ground state.", "The gap in r²SCAN is typically 20 to 30% too narrow, by our tests."], "structure": {"cell": {"a": 5.723, "c": 11.576}, "sites": [["Al", "8d", 0.2316, 0.25, 0.125], ["Ge", "4a", 0, 0, 0], ["Se", "4b", 0, 0, 0.5]], "relaxed_in": "r²SCAN", "starting_structure": "a calculated one from the Alexandria database"}, "values": {"electron_frohlich_coupling": 0.328, "electron_polaron_binding_meV": 13, "electron_polaron_mass_m_e": 0.46, "hole_frohlich_coupling": 0.399, "hole_polaron_binding_meV": 16, "hole_polaron_mass_m_e": 0.59, "mean_longitudinal_polar_phonon_meV": 39}, "ground_state": {"method": "r²SCAN", "program": "dft", "energy_above_hull_meV_per_atom": 13, "magnetic_order": "none"}, "notes_on_the_results": {"notes": ["ε∞ is 9.23 and ε₀ is 12.2, and 1/ε∞ − 1/ε₀, as a mean over directions, is 0.0263. The longitudinal polar modes that screen most lie between 30 and 51 meV.", "Electrons, at a point near k = (0, 0, 0.94): the conductivity mass is 0.43, and α uses ⟨√m⟩² = 0.44. Summed over the polar modes, α is 0.33, and with a mean phonon of 39 meV the length √(ħ/2mω) is 15.0 Å. The polaron is bound by 12.8 meV, and its mass is 0.46. Another valley, 0.09 eV further from the gap, is left out.", "Holes, at a point near k = (0.29, 0.29, 0): the conductivity mass is 0.54, and α uses ⟨√m⟩² = 0.65. Summed over the polar modes, α is 0.40, and with a mean phonon of 39 meV the length √(ħ/2mω) is 12.3 Å. The polaron is bound by 15.6 meV, and its mass is 0.59. With the band's anisotropy, the coupling is taken to add to the polaron's mass as α = 0.51 would in a round band. By direction and band, the masses run from about 0.25 to 1.7 or more, so one mass stands for them only roughly."]}, "run_times": {"this_property": ["r²SCAN DFPT Γ-point phonons, permittivity and Born charges with their ground state (8 atoms, 75 k-points, 672-point k-mesh for the field's response in a reduced basis): 2.0 min on 16 vCPUs (AMD EPYC).", "r²SCAN single point with band energies, 5 runs (8 atoms, 75 k-points): from 6 s (bands at 1 k-point) to 33 s (bands at 92 k-points) on 4 vCPUs, summing to 79 s.", "Together these used 37 vCPU-minutes."]}}